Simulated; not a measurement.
{"material": "Re3N", "space_group": "P-6m2 (187)", "method": "Plane-wave PAW DFT in our DFT code, on a perfect, fully ordered crystal, which may really be disordered, or stable only at another pressure or temperature. The main method, r²SCAN, relaxed it at 0 K within its space group, and searched its primitive cell for a lower electronic or magnetic state. Its Fermi surface is in r²SCAN, PBEsol, LAK (the meta-GGA of Lebeda, Aschebrock and Kümmel), HSE06 and r²SCAN with spin–orbit coupling, all from that structure and any moments, with no further search. Spin–orbit coupling is left out unless it's named. The interpolated bands were cut into sheets at a row of energies, for a thermal mean at 295 K, and Chambers's formula was summed over the electrons' semiclassical orbits on them, without magnetic breakdown. Except in any section on phonons, the scattering isn't calculated. Every state is assumed to have either the same mean free path λ or the same relaxation time, whose size then cancels from the weak-field Hall coefficient.", "definitions": "The Hall tensor R is that of E = (R B) × J, and is negative for electrons. Its mean is a third of its trace. The Hall density is 1/|eR|, from that mean, and counts the carriers only for a single round pocket. ρλ is the resistivity times an equal path, and its mean is that of the mean conductivity. The Hall mobility is the size of the mean R over the mean resistivity, so in an anisotropic metal it mixes directions. It's left out where the anisotropy is extreme, or puts it above the mobility for every choice of axes. The ballistic conductance is per area of the named plane. x lies along a, y in the plane of a and b, and z at right angles to both.", "tests": "Our tests, as shares of a Hall tensor's largest component (or of 0.5e-10 m³/C, if that is more), for assumed scattering: in the main method, finer meshes and sheets moved about 4,000 metals' tensors at 0 K by a median 0.3%, about one in 100 by over 10%, and the worst by 56%. Our own sum over the triangles stands in for the orbits where the usual sheets failed, where ρλ differs over tenfold between directions, or where the tensors at 0 and 295 K lie very far apart. In PBEsol, VASP with BoltzTraP2 repeated 131 cells of up to 8 atoms within a median 2.5% for equal paths and 5% for equal times, though a tenth were over about 20% off, and the worst 73%. The finer settings moved the mean transverse magnetoresistance at 100 T nm by a median 0.3% of itself and up to 20%, where it's over 0.001%. HSE06's k-mesh is twice as coarse as the others', and neither it nor the phonons' meshes were tested.", "lab_check": "Our Hall coefficients missed their lab check, which was fixed beforehand for equal paths. In 15 nonmagnetic compounds at room temperature, two of them silicides and none an aluminide, the main method's differed from the measured ones by a median 59%, with one sign wrong, and 5 of 14 elements' signs were wrong too. For equal times the compounds' differed by 57%, with no sign wrong. With the phonons' own scattering they differed by 39%, with no sign wrong, in the 14 that gave a value. Most of the measurements are of films or were read off figures, and three doubtful ones were left out. Other studies of three of our worst misses, which we looked for only afterwards, differ from those used by up to tenfold and lie nearer to ours, so these figures may overstate our errors up to twofold.", "doubts": ["Some of these results are doubtful; see the notes after them."], "with_the_phonons'_scattering": {"method": "The linearised Boltzmann equation was solved at 295 K, at each functional's own 0 K lattice and without spin–orbit coupling, with harmonic phonons and their couplings from density-functional perturbation theory. It leaves out thermal expansion, anharmonicity, defects and all other scattering. The mean free path is ρλ over the resistivity, averaged over three axes.", "by_method": {"r²SCAN": {"Hall_coefficient_1e-10_m3_C": {"field along a": 0.225, "field along c": -1.56, "mean": -0.37}, "resistivity_uohm_cm": {"along a": 16.7, "along c": 10.8, "mean": 14.1}, "mean_free_path_nm": 6.07, "Hall_mobility_cm2_V_s": 2.6, "cell_lengths_A": [2.813, 2.813, 7.131]}, "PBEsol": {"Hall_coefficient_1e-10_m3_C": {"field along a": 0.273, "field along c": -1.44, "mean": -0.298}, "resistivity_uohm_cm": {"along a": 15.6, "along c": 9.6, "mean": 12.9}, "mean_free_path_nm": 6.5, "Hall_mobility_cm2_V_s": 2.3, "cell_lengths_A": [2.803, 2.803, 7.108]}, "RPBE": {"Hall_coefficient_1e-10_m3_C": {"field along a": 0.289, "field along c": -1.57, "mean": -0.332}, "resistivity_uohm_cm": {"along a": 18.2, "along c": 11.4, "mean": 15.2}, "mean_free_path_nm": 5.71, "Hall_mobility_cm2_V_s": 2.2, "cell_lengths_A": [2.839, 2.839, 7.193]}}, "the_resistivity's_lab_check": "This method missed its lab check. At room temperature the main method differed from the measured phonon-limited resistivities of 10 compounds by a factor of 1.6 on average (7 too low). Studies of one compound can differ by 70%. It differed from 16 less certain values, most of which include defects' resistance, by a factor of 1.9 on average (15 too low)."}, "Hall_coefficient_at_295_K_for_assumed_scattering_1e-10_m3_C": {"r²SCAN": {"equal_mean_free_paths": {"field along a": 0.223, "field along c": -1.91, "mean": -0.487}, "equal_relaxation_times": {"field along a": -0.037, "field along c": -1.82, "mean": -0.632}}, "PBEsol": {"equal_mean_free_paths": {"field along a": 0.226, "field along c": -1.93, "mean": -0.493}, "equal_relaxation_times": {"field along a": 0.017, "field along c": -1.77, "mean": -0.579}}, "LAK": {"equal_mean_free_paths": {"field along a": 0.18, "field along c": -1.88, "mean": -0.506}, "equal_relaxation_times": {"field along a": -0.095, "field along c": -1.88, "mean": -0.689}}, "HSE06": {"equal_mean_free_paths": {"field along a": 0.145, "field along c": -1.98, "mean": -0.563}, "equal_relaxation_times": {"field along a": -0.041, "field along c": -1.94, "mean": -0.675}}, "r²SCAN with spin–orbit coupling": {"equal_mean_free_paths": {"field along a": 0.238, "field along c": -1.89, "mean": -0.472}, "equal_relaxation_times": {"field along a": 0.134, "field along c": -1.8, "mean": -0.512}}}, "its_mean_for_equal_paths": {"sign": "All 5 methods with a value have it negative, though they share that assumption.", "range_across_methods_1e-10_m3_C": 0.091, "as_percent_of_their_mean_size": 18.0}, "from_that_mean": {"r²SCAN": {"sign": "as of electrons", "Hall_density_1e22_per_cm3": 12.8, "Hall_density_per_atom": 1.57, "Hall_mobility_for_each_nm_of_path_cm2_V_s": 0.573}, "PBEsol": {"sign": "as of electrons", "Hall_density_1e22_per_cm3": 12.7, "Hall_density_per_atom": 1.55, "Hall_mobility_for_each_nm_of_path_cm2_V_s": 0.585}, "LAK": {"sign": "as of electrons", "Hall_density_1e22_per_cm3": 12.3, "Hall_density_per_atom": 1.51, "Hall_mobility_for_each_nm_of_path_cm2_V_s": 0.589}, "HSE06": {"sign": "as of electrons", "Hall_density_1e22_per_cm3": 11.1, "Hall_density_per_atom": 1.35, "Hall_mobility_for_each_nm_of_path_cm2_V_s": 0.646}, "r²SCAN with spin–orbit coupling": {"sign": "as of electrons", "Hall_density_1e22_per_cm3": 13.2, "Hall_density_per_atom": 1.61, "Hall_mobility_for_each_nm_of_path_cm2_V_s": 0.548}}, "by_band_in_r²SCAN_for_equal_paths": {"about": "The bands near the Fermi level, upwards in energy, but for those with next to no part. Two that a screw axis sticks together on a face of the zone count as one.", "bands": [{"percent_of_the_conductivity": 52.1, "part_of_the_mean_Hall_coefficient_1e-10_m3_C": 0.544}, {"percent_of_the_conductivity": 21.0, "part_of_the_mean_Hall_coefficient_1e-10_m3_C": -0.298}, {"percent_of_the_conductivity": 16.0, "part_of_the_mean_Hall_coefficient_1e-10_m3_C": -0.328}, {"percent_of_the_conductivity": 10.8, "part_of_the_mean_Hall_coefficient_1e-10_m3_C": -0.382}, {"percent_of_the_conductivity": 0.1, "part_of_the_mean_Hall_coefficient_1e-10_m3_C": -0.022}]}, "magnetoresistance": {"about": "The rise of the resistivity in a field, in % and to no finer than 0.001, for equal paths. It depends only on the field times the path. A mean is over fields and currents along x, y and z. These values have no lab check.", "transverse_mean": {"r²SCAN": {"100 T nm": 0.19, "1000 T nm": 8.8}, "PBEsol": {"100 T nm": 0.18, "1000 T nm": 8.8}, "LAK": {"100 T nm": 0.21, "1000 T nm": 9.3}, "HSE06": {"100 T nm": 0.22, "1000 T nm": 9.5}, "r²SCAN with spin–orbit coupling": {"100 T nm": 0.22, "1000 T nm": 9.0}}, "longitudinal_mean": {"r²SCAN": {"100 T nm": 0.049, "1000 T nm": 2.3}, "PBEsol": {"100 T nm": 0.049, "1000 T nm": 2.3}, "LAK": {"100 T nm": 0.053, "1000 T nm": 2.3}, "HSE06": {"100 T nm": 0.055, "1000 T nm": 2.4}, "r²SCAN with spin–orbit coupling": {"100 T nm": 0.061, "1000 T nm": 2.4}}, "in_r²SCAN_at_100_T_nm": {"field along x": {"current along x": 0.069, "current along y": 0.19, "current along z": 0.29}, "field along y": {"current along x": 0.19, "current along y": 0.07, "current along z": 0.29}, "field along z": {"current along x": 0.081, "current along y": 0.081, "current along z": 0.008}}}, "Fermi_surface": {"r²SCAN": {"rho_lambda_1e-16_ohm_m2": {"along a": 10.4, "along c": 6.22, "mean": 8.49}, "mean_speed_1e5_m_s": 6.77, "ballistic_conductance_1e15_S_m2": {"(0001)": 0.986, "(10-10)": 0.729, "(11-20)": 0.74, "(10-11)": 0.818}}, "PBEsol": {"rho_lambda_1e-16_ohm_m2": {"along a": 10.4, "along c": 6.16, "mean": 8.44}, "mean_speed_1e5_m_s": 6.55, "ballistic_conductance_1e15_S_m2": {"(0001)": 0.995, "(10-10)": 0.732, "(11-20)": 0.742, "(10-11)": 0.823}}, "LAK": {"rho_lambda_1e-16_ohm_m2": {"along a": 10.5, "along c": 6.32, "mean": 8.59}, "mean_speed_1e5_m_s": 6.85, "ballistic_conductance_1e15_S_m2": {"(0001)": 0.977, "(10-10)": 0.725, "(11-20)": 0.736, "(10-11)": 0.81}}, "HSE06": {"rho_lambda_1e-16_ohm_m2": {"along a": 10.8, "along c": 6.3, "mean": 8.72}, "mean_speed_1e5_m_s": 7.84, "ballistic_conductance_1e15_S_m2": {"(0001)": 0.978, "(10-10)": 0.707, "(11-20)": 0.718, "(10-11)": 0.795}}, "r²SCAN with spin–orbit coupling": {"rho_lambda_1e-16_ohm_m2": {"along a": 10.4, "along c": 6.39, "mean": 8.62}, "mean_speed_1e5_m_s": 6.48, "ballistic_conductance_1e15_S_m2": {"(0001)": 0.968, "(10-10)": 0.728, "(11-20)": 0.738, "(10-11)": 0.807}}}, "at_0_K": {"Hall_coefficient_1e-10_m3_C": {"r²SCAN": {"equal_mean_free_paths": {"field along a": 0.274, "field along c": -1.92, "mean": -0.456}, "equal_relaxation_times": {"field along a": -0.027, "field along c": -1.82, "mean": -0.625}}}, "largest_change_of_a_component_with_finer_meshes_and_sheets_in_r²SCAN": {"equal_mean_free_paths": {"1e-10_m3_C": 0.002, "percent_of_the_largest_component": 0.1}, "equal_relaxation_times": {"1e-10_m3_C": 0.001, "percent_of_the_largest_component": 0.1}}}, "copper_calculated_likewise": {"Hall_coefficient_at_295_K_1e-10_m3_C": {"with_the_phonons'_scattering": {"r²SCAN": -0.399, "PBEsol": -0.389, "RPBE": -0.477}, "equal_mean_free_paths": {"r²SCAN": -0.357, "PBEsol": -0.358, "LAK": -0.35, "HSE06": -0.375}, "equal_relaxation_times": {"r²SCAN": -0.452, "PBEsol": -0.453, "LAK": -0.444, "HSE06": -0.472}}, "transverse_magnetoresistance_at_100_T_nm_percent": {"r²SCAN": 0.027, "PBEsol": 0.027, "LAK": 0.027, "HSE06": 0.028}}, "structure_in_r²SCAN": {"conventional_cell": {"lengths_A": [2.8126, 2.8126, 7.1315], "angles_deg": [90.0, 90.0, 120.0]}, "primitive_vectors_A": [[2.8126, 0.0, 0.0], [-1.4063, 2.4358, 0.0], [0.0, 0.0, 7.1315]], "fractional_sites": [["Re", 0.0, 0.0, 0.0], ["Re", 0.3333, 0.6667, 0.3015], ["Re", 0.3333, 0.6667, 0.6985], ["N", 0.0, 0.0, 0.5]]}, "notes_on_the_results": {"doubts": ["In HSE06 the program warned of a possible lower state, with a gap or unpaired spins, though true metals can get that warning too. None was searched for."]}, "run_times": ["r²SCAN relaxation of the crystal, with a search for lower electronic states, in our DFT code (4 atoms): 92 s on 32 vCPUs (AMD EPYC 9755).", "r²SCAN Fermi sheets at 295 K, with their orbits in a magnetic field, in our DFT code (4 atoms): 59 s on 16 vCPUs (AMD EPYC).", "r²SCAN Fermi sheets at 0 K, with their orbits in a magnetic field, in our DFT code, 2 runs (4 atoms): 22 to 33 s each on 16 vCPUs (AMD EPYC 9755, Intel Xeon).", "PBEsol Fermi sheets at 295 K, with their orbits in a magnetic field, in our DFT code (4 atoms): 46 s on 16 vCPUs (Intel Xeon).", "LAK Fermi sheets at 295 K, with their orbits in a magnetic field, in our DFT code (4 atoms): 69 s on 16 vCPUs (AMD EPYC 9755).", "HSE06 Fermi sheets at 295 K, with their orbits in a magnetic field, in our DFT code (4 atoms): 103 s on 16 vCPUs (Intel Xeon).", "r²SCAN with spin–orbit coupling Fermi sheets at 295 K, with their orbits in a magnetic field, in our DFT code (4 atoms): 195 s on 16 vCPUs (Intel Xeon).", "r²SCAN phonons and their Hall coefficient, in our DFT code (4 atoms): 1,443 s on 32 vCPUs (Intel Xeon).", "PBEsol relaxation of the crystal, with a search for lower electronic states, in our DFT code (4 atoms): 55 s on 32 vCPUs (AMD EPYC 9755).", "PBEsol phonons and their Hall coefficient, in our DFT code (4 atoms): 403 s on 32 vCPUs (AMD EPYC).", "RPBE relaxation of the crystal, with a search for lower electronic states, in our DFT code (4 atoms): 94 s on 32 vCPUs (Intel Xeon).", "RPBE phonons and their Hall coefficient, in our DFT code (4 atoms): 1,099 s on 32 vCPUs (Intel Xeon)."]}